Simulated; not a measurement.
{"material": "bilayer CoC₄N₂H₈O₄", "family": "bilayers of layered halides, oxides and other crystals", "design": {"layer": "CoC4N2H8O4"}, "method": "The DFT code. r²SCAN+rVV10 with PAW at 500 eV (700 eV for the lattice) and 0.1 eV of Gaussian smearing, on two layers in about 14 Å or more of vacuum. The lattice and atoms are relaxed, and again with the layers pressed up to 1.2 Å closer, and the lower minimum is kept. Then one layer is moved in steps of 0.1 to 0.25 Å, and the planes of atoms are nudged. Band gaps are found on a k-mesh, where any spin–orbit shift is r²SCAN's, and any shift to HSE06 is interpolated from a mesh that may be coarser.", "check_against_measurements": {"summary": "The gap was compared with those of 43 bulk crystals (Crystallography Open Database), 36 of them with halogens outermost. On the 40 that gave a value it was 0.02 Å too wide on average, and 0.11 Å off in a change between two of them, against 1.0 Å for predicting none. Only three had gaps under 2 Å, which came out about 0.16 Å too narrow, and without them the error is 0.09 Å against 0.46. All but one had at most 8 atoms in a layer's cell, as only half of the list does. The comparison leaves out hydroxides, which are unchecked, and five layers with pnictogens outermost that had been compared earlier, one of which was 1.1 Å wider than its bulk crystal. The stiffnesses were compared with 13 crystals' each, nearly all from a bulk crystal's elastic constants or vibrations, which needn't be a bilayer's. A change in the shear stiffness was off by a factor of 2.3, against 2.7 for predicting none, and one in the normal stiffness by a factor of 2.6, which is no better than predicting none. Without that same pnictogen the factors are 1.5 and 1.9. The work of separation is unchecked.", "properties": {"gap between the layers": {"bar": "met", "least_change_taken_as_resolved": "0.35 Å"}}, "failed": {"normal stiffness": "an error in a change of 0.96 in the logarithm, against a bar of 0.25 and 0.88 for predicting no change"}}, "no_result": "The stack has no clear minimum of energy near its relaxed structure.", "run_times": ["r²SCAN+rVV10 single points, 2 runs (19 atoms): 15 to 36 s each on 16 vCPUs (AMD EPYC).", "r²SCAN+rVV10 relaxation of the lattice in the DFT code, 2 runs (38 atoms): 1,645 to 3,927 s each on 16 vCPUs (AMD EPYC, Intel Xeon).", "r²SCAN+rVV10 relaxation, 3 runs (19 to 38 atoms): 71 to 837 s each on 16 vCPUs (AMD EPYC).", "r²SCAN+rVV10 single points, 114 runs (38 atoms): 48 to 649 s each on 16 vCPUs (AMD EPYC, Intel Xeon)."]}